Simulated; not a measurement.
{"formula": "CsAg2Sb", "space_group": "R-3m", "property": "relaxed structure and formation energy", "method": {"name": "r²SCAN+rVV10", "program": "dft"}, "notes": ["A learned potential took the relaxation's first steps, and DFT finished it. No distortion of lower symmetry was looked for, except any that an order of spins or orbitals brings, so the crystal may be unstable against one.", "The values with spin–orbit coupling rest on a further run, with no atom moved. All the others leave it out.", "The hull is built from a list of measured and predicted phases of these elements, in the same method. Most of those were relaxed by a learned potential and then loosely by DFT, which in a few left the potential's cell as it was.", "In our tests the cohesive energies of 22 transition metals missed by 0.4 eV per atom on average, and a compound carries its elements' errors in proportion.", "The states at the Fermi level are averaged over about 0.1 eV.", "The formation energy is relative to bcc Cs, fcc Ag and rhombohedral Sb.", "Our list of phases has no other structure of this formula, so none was compared."], "values": {"formation_energy_eV_per_atom": -0.188, "energy_above_hull_meV_per_atom": 123, "cohesive_energy_eV_per_atom": 2.67, "band_gap_eV": 0.0, "states_at_fermi_level_per_eV_per_atom": 0.14, "unenhanced_sommerfeld_coefficient_mJ_per_K2_per_mol_of_atoms": 0.33, "density_g_per_cm3": 5.97, "volume_Å3_per_atom": 32.74, "magnetic_order": "none", "formation_energy_with_spin_orbit_eV_per_atom": -0.186, "band_gap_with_spin_orbit_eV": 0.0, "states_at_fermi_level_with_spin_orbit_per_eV_per_atom": 0.14, "dimensions_of_bonding": 3, "is_polar": false, "nearest_neighbours_Å": {"Ag–Sb": 2.83, "Cs–Ag": 3.53}, "neighbours": {"Cs": "8 Ag (2 at 3.53 and 6 at 4.01 Å, the nearest two 180° apart) and 6 Sb at 4.25 Å", "Ag": "3 Sb at 2.83 Å, 3 Ag at 2.89 Å and 4 Cs (1 at 3.53 and 3 at 4.01 Å)", "Sb": "6 Ag at 2.83 Å and 6 Cs at 4.25 Å"}, "lowest_mixture_of_other_formulas": [{"formula": "CsSb", "space_group": "P2_12_12_1", "share_of_atoms": 0.5, "formation_energy_eV_per_atom": -0.621, "structure_is_from": "the Materials Project"}, {"formula": "Ag", "share_of_atoms": 0.5}], "energy_above_that_mixture_meV_per_atom": 123}, "structure": {"cell": {"a": 4.866, "c": 19.154}, "sites": [["Cs", "3a", 0, 0, 0], ["Ag", "6c", 0, 0, 0.1841], ["Sb", "3b", 0, 0, 0.5]], "relaxed_in": "r²SCAN+rVV10", "before_relaxation": {"source": "a calculated one from the Alexandria database", "space_group": "R-3m", "cell": {"a": 4.948, "c": 19.778}, "sites": [["Cs", "3a", 0, 0, 0], ["Ag", "6c", 0, 0, 0.1832], ["Sb", "3b", 0, 0, 0.5]]}}, "notes_on_the_results": {"notes": ["No lower state came from starting with parallel spins.", "Its electrons could fill whole bands, but these overlap the next by at least 0.78 eV."], "on_the_method": {"known_error": "On compounds with a large volume per atom in our tests, it missed measured formation enthalpies by 0.06 eV per atom and volumes by 1.7% on average. Its competing phases and elements may have used any of our builds. Put on one zero, their energies agreed within 0.13 meV per atom in nine of ten, but about one magnetic run in fifty ended in another state."}}, "run_times": {"relaxation_and_ground_state": ["The learned potential PET-MAD, first guess at the structure, which DFT may not use (4 atoms): 11 s on 4 vCPUs (Intel Xeon).", "r²SCAN+rVV10 single point, 4 runs (4 atoms): from 7 s (245 k-points, light settings) to 13 s (245 k-points, spin-polarised, light settings) on 4 vCPUs (Intel Xeon), summing to 37 s.", "r²SCAN+rVV10 relaxation (4 atoms, 320 k-points, 5 steps): 11 s on 4 vCPUs (Intel Xeon).", "r²SCAN+rVV10 relaxation (4 atoms, 1,936 k-points, 5 steps): 25 s on 16 vCPUs (Intel Xeon).", "r²SCAN+rVV10 single point with band energies (4 atoms, 320 k-points, bands at 168 k-points): 26 s on 4 vCPUs (Intel Xeon).", "r²SCAN+rVV10 single point with density of states (4 atoms, 1,323 k-points): 6 s on 16 vCPUs (Intel Xeon).", "r²SCAN+rVV10+SOC single point with density of states (4 atoms, 1,323 k-points): 27 s on 16 vCPUs (Intel Xeon).", "Together these used 21 vCPU-minutes."]}}